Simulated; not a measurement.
{"formula": "Y2Mg3Cu", "space_group": "R-3m", "property": "electric field gradients and quadrupole couplings", "method": {"name": "r²SCAN", "program": "dft", "known_error": "In our tests on 74 crystals, 83 quadrupole couplings of various elements lay typically 10% from the measured ones, and within 25% four times in five, though small ones can be far off."}, "notes": ["The gradients are for atoms at rest. Vzz is the tensor's principal value of largest size. A coupling is the size of eQVzz/h, for the isotope's tabulated quadrupole moment Q (Stone, IAEA, INDC(NDS)-0833, 2021)."], "caution": "Some of these results are doubtful; see the notes after them.", "structure": {"cell": {"a": 5.857, "c": 14.091}, "sites": [["Y", "6c", 0, 0, 0.3736], ["Mg", "9d", 0.5, 0, 0.5], ["Cu", "3a", 0, 0, 0]], "relaxed_in": "r²SCAN", "starting_structure": "a calculated one from the Alexandria database"}, "values": {"sites": {"Y": {"Vzz_1e21_V_per_m2": -1.18, "asymmetry": 0.0}, "Mg": {"Vzz_1e21_V_per_m2": 0.72, "asymmetry": 0.17, "isotope": "25Mg", "quadrupole_coupling_size_MHz": 3.47, "highest_NQR_line_MHz": 1.04}, "Cu": {"Vzz_1e21_V_per_m2": 2.22, "asymmetry": 0.0, "Vzz_axis": "along c", "isotope": "63Cu", "quadrupole_coupling_size_MHz": 11.8, "highest_NQR_line_MHz": 5.92}}}, "ground_state": {"method": "r²SCAN", "program": "dft", "energy_above_hull_meV_per_atom": 80, "magnetic_order": "none"}, "notes_on_the_results": {"notes": ["By Löwdin's projections, Cu's d orbitals hold 9.80 electrons, and dxy + dx²−y² − (dxz + dyz)/2 − dz² is −0.03, with z along the axis of Vzz. These counts move charge from anions to cations, so they compare only between sites with like neighbours, and to about 0.03 electron. A positive imbalance makes Vzz more positive, but uneven p orbitals, which aren't counted, often outweigh it.", "At Y and Mg, a coarser mesh of k-points may change the gradient by up to a quarter, or by 0.04 × 10²¹ V/m² where it is small."]}, "run_times": {"this_property": ["r²SCAN single point with electric field gradients (6 atoms, 14×14×14 k-mesh): 8 s on 16 vCPUs (AMD EPYC).", "r²SCAN single point with electric field gradients (6 atoms, 11×11×11 k-mesh): 17 s on 4 vCPUs (AMD EPYC).", "r²SCAN single point (6 atoms, 9×9×9 k-mesh): 16 s on 4 vCPUs (AMD EPYC).", "Together these used 4.3 vCPU-minutes."]}}